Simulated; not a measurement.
{"formula": "CsMnSn3O8", "space_group": "P1", "property": "orbital make-up of the electronic states", "method": {"name": "r²SCAN+U (U = 1.7 eV on Mn), with Löwdin's projections of the states", "program": "our DFT code", "known_error": "In our tests on eleven compounds of Cr to Ni, VASP's U, which acts on other orbitals than our DFT code's, gave the d states 1 to 9 points more of the valence edge, in one made the lowest empty state another band's, and moved the d states' centre up by up to 0.4 eV and the anion's p down by up to 0.6 in the five where those were compared, while another choice of orbitals often changes a share by 10 to 60% of itself."}, "notes": ["Our DFT code projects the states on free atoms' orbitals, made orthogonal by Löwdin's method, and our own script averages over energy, so counts and shares are approximate.", "A shell's centre is the mean energy of the middle 80% of its filled states, over all its element's atoms, and its marks are the means around their 10% and 90% points. Its count includes its share of the bonds, so a formally empty shell has one too.", "What a shell has below the lowest energy that is counted, as in the 2s bands of N, O and F, is left out, so its count can be short.", "Energies are from the valence-band top, and states are counted down to −12 eV, or −17 for Cs 5p and Sn 5s. A shell may have gaps between its marks, so its centre is a mean and needn't be a level. Weight in a distant band can pull a mark far out, and the centre too.", "The U lowers the filled states of the shell that it acts on and raises the empty ones, so these figures depend on its size.", "The shares of the highest filled and the lowest empty state are means over any states that are degenerate with them. Those within 0.3 eV can differ, since a flatter band nearby can outweigh that state.", "The rest of the states lies in shells that aren't named, such as most elements' outer s, or in no orbital, as between the atoms. At the lowest empty state it is so large that the named shells are a poor description. Most metals' empty p shells aren't projected on, so their neighbours' counts and shares take in part of that weight.", "The empty d shell of Cs isn't projected on, so the other atoms' shares take in part of that weight.", "These states are calculated without spin–orbit coupling, which would split Cs 5p and Sn 5p.", "The remaining notes are on the crystal's structure and ground state.", "In our tests on oxides, the gap in r²SCAN with a U missed measured ones by 0.5 eV on average, and was about as often too wide as too narrow.", "r²SCAN+U can choose the wrong magnetic order, or give one to a crystal that really has none."], "caution": "The crystal's structure or ground state is in some doubt; see the notes after the results.", "values": {"filled_shells": {"Cs 5p": {"electrons_per_atom": 5.9, "centre_eV": -7.34, "lower_mark_eV": -8.7, "upper_mark_eV": -5.5}, "Mn 3d": {"electrons_per_atom": 4.9, "centre_eV": -3.4, "lower_mark_eV": -5.4, "upper_mark_eV": -0.8}, "Sn 5s": {"electrons_per_atom": 0.7, "centre_eV": -7.5, "lower_mark_eV": -8.2, "upper_mark_eV": -5.3}, "Sn 5p": {"electrons_per_atom": 0.9, "centre_eV": -4.89, "lower_mark_eV": -6.4, "upper_mark_eV": -3.1}, "O 2p": {"electrons_per_atom": 5.1, "centre_eV": -3.37, "lower_mark_eV": -6.4, "upper_mark_eV": -1.6}}, "shares_within_0.3_eV_of_the_valence_band_top_percent": {"O 2p": 53, "Mn 3d": 41, "Sn 5p": 1, "the rest": 5}, "shares_within_0.3_eV_of_the_conduction_band_bottom_percent": {"O 2p": 26, "Mn 3d": 24, "Sn 5s": 20, "Sn 5p": 3, "the rest": 27}, "shares_of_the_highest_filled_state_percent": {"O 2p": 57, "Mn 3d": 37, "Sn 5p": 1, "the rest": 4}, "shares_of_the_lowest_empty_state_percent": {"Sn 5s": 30, "O 2p": 17, "Mn 3d": 6, "Sn 5p": 2, "the rest": 45}}, "structure": {"cell": {"a": 3.224, "b": 7.513, "c": 7.601, "alpha": 87.73, "beta": 79.75, "gamma": 78.7}, "sites": [["Cs", "1a", 0, 0, 0], ["Mn", "1a", 0.3583, 0.5158, 0.8158], ["Sn", "1a", 0.1796, 0.1986, 0.5174], ["Sn", "1a", 0.6724, 0.4942, 0.1719], ["Sn", "1a", 0.865, 0.8143, 0.4953], ["O", "1a", 0.0142, 0.3866, 0.7058], ["O", "1a", 0.0511, 0.6301, 0.2923], ["O", "1a", 0.2868, 0.3668, 0.0455], ["O", "1a", 0.3553, 0.9553, 0.368], ["O", "1a", 0.3581, 0.7059, 0.6268], ["O", "1a", 0.6581, 0.6469, 0.9456], ["O", "1a", 0.6927, 0.2992, 0.3695], ["O", "1a", 0.6929, 0.0574, 0.6403]], "relaxed_in": "r²SCAN+U (U = 1.7 eV on Mn)", "starting_structure": "a guess, made by putting other elements into another crystal's structure, and relaxing or resizing it with learned potentials"}, "ground_state": {"method": "r²SCAN+U", "program": "our DFT code", "energy_above_hull_meV_per_atom": 0, "magnetic_order": "antiferromagnetic"}, "notes_on_the_results": {"notes": ["The highest energy at which Cs 5p holds most of the states is −7.01 eV, with no empty range between that and the next filled states.", "The remaining notes are on the crystal's structure and ground state.", "The electrons with a U may settle in several states, and this is the lowest that a search found in this cell."]}, "run_times": {"this_property": ["Our DFT code, r²SCAN+U single point with density of states (26 atoms, 4×4×4 k-mesh, 576-point k-mesh for the density of states, spin-polarised): 4.5 min on 16 vCPUs (Intel Xeon)."]}}